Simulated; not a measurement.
{"formula": "MgZn7Se8", "space_group": "F-43m", "property": "a dopant's or impurity's charge states, levels and formation energy", "of": {"defect": "Ni on Zn's site", "site": ["Zn", "24g", 0.0001, 0.25, 0.25]}, "series": ["Guests on Zn's site in MgZn7Se8 (F-43m)", "Ni on Zn's site in different crystals"], "results": {"r²SCAN": {"method": {"name": "r²SCAN supercell at one k-point, searched from several starting structures in PBEsol, corrected for its size, and set against HSE06's band edges, with the energies of the states that are stable or nearly so from a larger supercell of 128 atoms", "program": "VASP 6.6.1 for the supercells and the alignment of the band edges, and our DFT code for the host's permittivities, gap in HSE06 and competing phases, with our own scripts for the search, the relaxations and the size correction", "known_error": "As it's run here, against 45 measured levels of 3d metals on a site (19 in Si or Ge), this method was 0.21 eV off on average, or 17% of the gap (101% at worst), and mostly too high, where guessing mid-gap is 24% off. Any that it didn't find in the gap (8) count as at its edge. That missed our pass mark, since it often mistook the change from one guest to another. As it's run here, 30 levels of 3d metals were 0.19 eV from measured ones on average, or 22% of their mean depth, and mostly too high. Any that it didn't find in the gap (1) count as at its edge. The tests of the method as it's run here weren't blind: the calculation, and our rules for which values count, were refined after results on those cases had been seen, though nothing was fitted to them. With earlier builds and no larger supercell, a blind test passed our mark on 28 levels of Ti to Cu, nearly all in tetrahedral semiconductors, whose depths were 0.18 eV from measured ones on average (21% of the mean depth), though both in gaps of over 3.5 eV were 0.8 eV too high. Formation energies were checked only for 8 interstitial 3d metals in Si, and were 0.43 eV (16%) from measured ones on average, and mostly too low.", "formation_energies": "They are VASP's, all lowered by 0.01 eV, which is our DFT code's difference from it on single points at a charge of 0, each with its own elements. That is because VASP's PAW files here are lighter."}, "values": {"host_band_gap_in_HSE06_eV": 2.5, "stable_charges": [1, 0, -1], "further_charges_may_be_stable": true, "transition_levels": [{"charges": "+1/0", "above_valence_band_eV": 0.33, "below_conduction_band_eV": 2.16}, {"charges": "0/-1", "above_valence_band_eV": 1.9, "below_conduction_band_eV": 0.59}], "formation_energy_with_fermi_level_at_valence_band_top_eV": {"+2": 0.74, "+1": 0.19, "0": 0.52, "-1": 2.43, "-2": 5.71}, "formation_energy_with_fermi_level_in_mid_gap_eV": 0.52, "growth_for_these_energies": {"favours_the_defect": "most", "chemical_potentials_from_elements_at_0_K_eV": {"Ni": -0.33, "Zn": -1.31}, "in_equilibrium_with": ["the phases into which the crystal would decompose, in its place", "solid NiSe from the Materials Project", "solid ZnSe from the Materials Project"]}, "unpaired_electrons": {"+1": 3, "0": 2, "-1": 1}, "capture_of_a_carrier": {"charge_before": -1, "captures": "hole", "zero_phonon_line_eV": 1.9, "relaxation_energy_eV": 0.19, "mean_phonon_energy_meV": 24, "huang_rhys_factor": 7.9, "classical_barrier_to_nonradiative_capture_eV": 3.93, "emission_peak_if_radiative_eV": 1.72, "emission_width_at_300_K_eV": 0.24}}, "bader_charges": {"method": "Bader's partition of r²SCAN's density in our DFT code, on VASP's structures and spins, in units of e. They are usually much smaller than formal charges.", "by_the_cell's_charge": {"+1": {"guest": 0.72, "atom_that_it_replaces": 0.84, "nearest_neighbours": [{"element": "Se", "count": 4, "mean_charge": -0.83, "in_the_perfect_crystal": -0.94}]}, "0": {"guest": 0.73, "atom_that_it_replaces": 0.84, "nearest_neighbours": [{"element": "Se", "count": 4, "mean_charge": -0.91, "in_the_perfect_crystal": -0.94}]}, "−1": {"guest": 0.45, "atom_that_it_replaces": 0.84, "nearest_neighbours": [{"element": "Se", "count": 4, "mean_charge": -0.94, "in_the_perfect_crystal": -0.94}]}}}, "second_code": {"method": "Our DFT code repeated the stable states in r²SCAN as single points on VASP's structures and spins, with its own PAW files and its own energies of the elements. It then searched each for a lower electronic state, with the spin free and the atoms held. The structures, the band edges, any change in a larger supercell and any hydrogen-like estimate are taken from the first calculation, so those aren't checked.", "levels_above_valence_band": {"(+1/0)": {"VASP_eV": 0.33, "dft_eV": 0.32, "difference_as_percent_of_the_gap": -0.5}, "(0/−1)": {"VASP_eV": 1.9, "dft_eV": 1.94, "difference_as_percent_of_the_gap": 1.4}}, "formation_energy_from_the_elements_in_mid_gap": {"VASP_eV": 1.51, "dft_eV": 1.5, "difference_as_percent": -0.3}, "search_by_charge": {"+1": "It found no state more than 0.05 eV lower.", "0": "It found no state more than 0.05 eV lower.", "−1": "It found no state more than 0.05 eV lower."}}}, "HSE06": {"method": {"name": "HSE06 supercell at one k-point, with the atoms relaxed from where r²SCAN left them after a search in PBEsol, and corrected for its size, with r²SCAN's changes of energy in a larger supercell of 128 atoms", "program": "Our DFT code, after the semilocal runs in VASP 6.6.1, with our own scripts for the search, the relaxations and the size correction", "known_error": "As it's run here, against 45 measured levels of 3d metals on a site (19 in Si or Ge), this method was 0.18 eV off on average, or 16% of the gap (101% at worst), where guessing mid-gap is 24% off. Any that it didn't find in the gap (7) count as at its edge. That missed our pass mark, since it often mistook the change from one guest to another. As it's run here, 30 levels of 3d metals were 0.18 eV from measured ones on average, or 21% of their mean depth. Any that it didn't find in the gap (5) count as at its edge. The tests of the method as it's run here weren't blind: the calculation, and our rules for which values count, were refined after results on those cases had been seen, though nothing was fitted to them."}, "values": {"host_band_gap_eV": 2.5, "stable_charges": [0, -1], "transition_levels": [{"charges": "0/-1", "above_valence_band_eV": 1.89, "below_conduction_band_eV": 0.61}], "capture_of_a_carrier": {"charge_before": -1, "captures": "hole", "zero_phonon_line_eV": 1.89, "relaxation_energy_eV": 0.21, "mean_phonon_energy_meV": 26, "huang_rhys_factor": 8.0, "classical_barrier_to_nonradiative_capture_eV": 3.31, "emission_peak_if_radiative_eV": 1.68, "emission_width_at_300_K_eV": 0.26}}}, "DD-RSH-CAM": {"method": {"name": "DD-RSH-CAM supercell at one k-point, with the atoms relaxed from where r²SCAN left them after a search in PBEsol, and corrected for its size, with r²SCAN's changes of energy in a larger supercell of 128 atoms", "program": "Our DFT code, after the semilocal runs in VASP 6.6.1, with our own scripts for the search, the relaxations and the size correction", "known_error": "As it's run here, against 42 measured levels of 3d metals on a site (19 in Si or Ge), this method was 0.23 eV off on average, or 19% of the gap (89% at worst), where guessing mid-gap is 24% off. Any that it didn't find in the gap (7) count as at its edge. That missed our pass mark, since it often mistook the change from one guest to another. It gave no value for 3 more. As it's run here, 27 levels of 3d metals were 0.44 eV from measured ones on average, or 51% of their mean depth. We count that as a miss. Any that it didn't find in the gap (7) count as at its edge. It gave no value for 3 more, which may be the harder ones. The tests of the method as it's run here weren't blind: the calculation, and our rules for which values count, were refined after results on those cases had been seen, though nothing was fitted to them."}, "values": {"host_band_gap_eV": 3.2, "stable_charges": [0], "transition_levels": []}}}, "agreement": "The functionals r²SCAN, HSE06 and DD-RSH-CAM disagree on whether this defect can turn positive (a donor level) or negative (an acceptor level): in r²SCAN it is stable at a charge of +1, 0 and −1; in HSE06 at 0 and −1; in DD-RSH-CAM at 0. A level counts here however deep it is, and needn't dope the crystal. Further charges may be stable in r²SCAN. The one level that can be compared is (0/−1): r²SCAN and HSE06 put it 76% and 76% of the way up their gaps, and differ by under 1% of the gap. These results aren't independent: the hybrids start from r²SCAN's structures and spins, or from each other's, and try no other charge, and r²SCAN takes HSE06's band edges.", "formation_energy_from_the_elements_in_mid_gap": {"about": "The guest comes from its element at 0 K, and any atom that it replaces returns to its own, so no compound limits their chemical potentials. The Fermi level is in the middle of HSE06's gap, and each method has its own lowest charge there. The elements have r²SCAN's structures and magnetic orders in each method, but for weak moments and moves worth under 0.05 eV, and any change that r²SCAN found in a larger supercell is added in each. Unless it's noted otherwise, the r²SCAN and rev-vdW-DF2 values are VASP's, shifted by our DFT code's difference from it on single points in r²SCAN. The HSE06 value comes from the same code and supercells as its levels, with no dispersion forces. The rev-vdW-DF2 value comes from single points in VASP on r²SCAN's structures and spins, at each charge within 0.5 eV of the lowest in r²SCAN. HSE06's and rev-vdW-DF2's formation energies haven't been checked against measurements. HSE06's value rests on elemental Ni, and a hybrid is poorly suited to a magnetic metal.", "r²SCAN": {"program": "VASP, shifted towards our DFT code", "charge": 0, "energy_eV": 1.5}, "HSE06": {"program": "our DFT code", "charge": 0, "energy_eV": 0.86, "by_charge_with_fermi_level_at_valence_band_top_eV": {"0": 0.86, "−1": 2.75}}, "rev-vdW-DF2": {"program": "VASP, shifted towards our DFT code", "charge": 0, "energy_eV": 1.85}, "agreement": {"on_the_sign": "they agree", "spread_eV": 0.99, "spread_as_percent_of_the_mean_size": 71}}, "explaining_quantities": {"about": "These are for the first supercell, and the charges that came out stable, except those whose energy is only an estimate. Each functional relaxes from the last one's structure, and stops once it's predicted to gain under 8 meV more (16 in r²SCAN, after its first step), so distances may be a few hundredths of an Å off its own minimum, or still the last one's. One k-point can split bonds that should be equal, by as much as 6% for a soft centre in a narrow gap, and so a splitting of that size doesn't show a real distortion. A guest's move off its site may be false too. Orbitals are Kohn–Sham ones at the supercell's one k-point, which misses the band edges, and count from that functional's own valence-band top with no correction for the cell's charge, so they aren't transition levels. The nearest atoms needn't all be bonded.", "host_band_edges_on_r²SCAN's_structure_with_the_mean_potentials_aligned": {"r²SCAN": {"valence_band_top_eV": 0.0, "conduction_band_bottom_eV": 1.95}, "HSE06": {"valence_band_top_eV": -0.34, "conduction_band_bottom_eV": 2.16}}, "host_static_permittivity_in_r²SCAN_principal_values": [9.2, 9.2, 9.2], "r²SCAN": {"moments_and_shares": "within VASP's atomic spheres", "nearest_atoms_of_the_replaced_atom_Å": {"Se": [2.45, 2.45, 2.47, 2.47]}, "by_charge": {"+1": {"nearest_atoms_Å": {"Se": [2.37, 2.37, 2.39, 2.39]}, "guest_off_its_site_Å": 0.04, "largest_move_of_a_host_atom_Å": 0.12, "the_cell's_moment_μB": 3, "moment_on_the_guest_μB": 1.49, "highest_filled_orbital": {"eV": -0.12, "percent_on_the_guest": 3}, "lowest_empty_orbital": {"eV": 0.33, "percent_on_the_guest": 50}}, "0": {"nearest_atoms_Å": {"Se": [2.41, 2.41, 2.43, 2.43]}, "guest_off_its_site_Å": 0.08, "largest_move_of_a_host_atom_Å": 0.08, "the_cell's_moment_μB": 2, "moment_on_the_guest_μB": 1.44, "highest_filled_orbital": {"eV": -0.08, "percent_on_the_guest": 4}, "lowest_empty_orbital": {"eV": 1.15, "percent_on_the_guest": 79}}, "-1": {"nearest_atoms_Å": {"Se": [2.4, 2.4, 2.4, 2.41]}, "guest_off_its_site_Å": 0.06, "largest_move_of_a_host_atom_Å": 0.09, "the_cell's_moment_μB": 1, "moment_on_the_guest_μB": 0.9, "highest_filled_orbital": {"eV": 1.75, "percent_on_the_guest": 86}, "lowest_empty_orbital": {"eV": 2.55, "percent_on_the_guest": 88}}}}, "HSE06": {"moments_and_shares": "Hirshfeld's and Voronoi's, in our DFT code", "nearest_atoms_of_the_replaced_atom_Å": {"Se": [2.45, 2.45, 2.47, 2.47]}, "by_charge": {"0": {"nearest_atoms_Å": {"Se": [2.42, 2.42, 2.44, 2.45]}, "guest_off_its_site_Å": 0.09, "largest_move_of_a_host_atom_Å": 0.08, "the_cell's_moment_μB": 2, "moment_on_the_guest_μB": 1.64, "highest_filled_orbital": {"eV": -0.11, "percent_on_the_guest": 1}, "lowest_empty_orbital": {"eV": 2.32, "percent_on_the_guest": 74}}, "-1": {"nearest_atoms_Å": {"Se": [2.43, 2.43, 2.43, 2.44]}, "guest_off_its_site_Å": 0.07, "largest_move_of_a_host_atom_Å": 0.07, "the_cell's_moment_μB": 1, "moment_on_the_guest_μB": 0.95, "highest_filled_orbital": {"eV": 1.19, "percent_on_the_guest": 68}, "lowest_empty_orbital": {"eV": 3.43, "percent_on_the_guest": 1}}}}, "DD-RSH-CAM": {"moments_and_shares": "Hirshfeld's and Voronoi's, in our DFT code", "nearest_atoms_of_the_replaced_atom_Å": {"Se": [2.46, 2.46, 2.47, 2.47]}, "by_charge": {"0": {"nearest_atoms_Å": {"Se": [2.46, 2.46, 2.48, 2.48]}, "guest_off_its_site_Å": 0.08, "largest_move_of_a_host_atom_Å": 0.09, "the_cell's_moment_μB": 2, "moment_on_the_guest_μB": 1.88, "highest_filled_orbital": {"eV": -0.13, "percent_on_the_guest": 1}, "lowest_empty_orbital": {"eV": 4.06, "percent_on_the_guest": 1}}}}}, "structure": {"host": {"relaxed_in": "r²SCAN", "relaxed_by": "our DFT code", "cell": {"a": 11.404}, "sites": [["Mg", "4a", 0, 0, 0], ["Zn", "4b", 0.5, 0.5, 0.5], ["Zn", "24g", 0.0001, 0.25, 0.25], ["Se", "16e", 0.128, 0.128, 0.128], ["Se", "16e", 0.6251, 0.6251, 0.6251]], "starting_structure": "an ordered model of a disordered alloy, made by putting other elements into a structure from the Materials Project or the Crystallography Open Database and relaxing it with the learned potential PET-OMat"}, "defect_in_r²SCAN": {"supercell_vectors_Å": [[0.0, 11.404, 0.0], [-11.404, 0.0, 0.0], [0.0, 0.0, 11.404]], "the_16_nearest_atoms_from_the_guest_by_charge_Å": {"+1": [["Se", 1.42, -1.38, -1.31], ["Se", 1.42, 1.31, 1.38], ["Se", -1.37, -1.39, 1.38], ["Se", -1.42, 1.36, -1.36], ["Zn", 0.01, 2.81, -2.82], ["Zn", 2.83, 0.0, -2.82], ["Zn", 2.84, 2.82, -0.01], ["Mg", -0.02, 2.82, 2.87], ["Mg", -0.02, -2.88, -2.83], ["Zn", -2.87, 2.83, 0.07], ["Zn", -2.87, -0.07, -2.84], ["Zn", -2.85, 0.0, 2.87], ["Zn", -2.85, -2.88, -0.01], ["Zn", 0.02, -2.87, 2.86], ["Zn", 2.85, -0.07, 2.89], ["Zn", 2.84, -2.9, 0.07]], "0": [["Se", 1.49, -1.27, -1.42], ["Se", 1.48, 1.42, 1.28], ["Se", -1.4, -1.4, 1.41], ["Se", -1.3, 1.46, -1.45], ["Zn", 0.03, -2.82, 2.82], ["Zn", -2.82, -2.82, -0.03], ["Zn", -2.77, 0.05, -2.87], ["Zn", -2.82, 0.03, 2.83], ["Zn", 2.88, -2.77, -0.04], ["Zn", -2.77, 2.88, -0.04], ["Mg", 0.06, -2.77, -2.88], ["Zn", 2.88, 0.05, 2.78], ["Mg", 0.06, 2.89, 2.78], ["Zn", 2.89, 2.89, -0.07], ["Zn", 2.9, 0.08, -2.89], ["Zn", 0.07, 2.9, -2.89]], "-1": [["Se", -1.34, -1.39, 1.42], ["Se", 1.5, -1.34, -1.32], ["Se", 1.48, 1.33, 1.35], ["Se", -1.36, 1.42, -1.39], ["Zn", -2.78, -2.82, 0.06], ["Zn", -2.78, 0.04, -2.82], ["Mg", 0.09, -2.8, -2.8], ["Zn", -2.78, -0.04, 2.84], ["Zn", -2.79, 2.84, -0.02], ["Mg", 0.08, 2.81, 2.81], ["Zn", 0.02, 2.83, -2.81], ["Zn", 0.02, -2.83, 2.84], ["Zn", 2.88, -0.03, -2.8], ["Zn", 2.88, 2.81, 0.04], ["Zn", 2.89, -2.82, -0.01], ["Zn", 2.88, 0.02, 2.83]]}}}, "notes": {"on all the methods": ["Charges from +4 to −2 were calculated, in a supercell of 64 atoms whose images lie 11.4 Å apart. There, at one mean-value k-point, away from Γ, VASP relaxed 82 defect structures with PBEsol, and then, with r²SCAN, the best at each charge that the defect held. A relaxation stops, often at its first step in the second functional, once it is predicted to gain under 4 meV more in the first or 8 meV in the second (16 after its first step), and that gain is counted. One that runs out of steps may have up to 50 meV left. The size correction (after Kumagai and Oba) uses a static permittivity of 9.2. Of the structures in PBEsol, 12 began from random distortions on the reported site, at charges of +1, 0 and −1. Where PBEsol left other forms near the best there, the lowest few were relaxed in r²SCAN too. That stage found no clearly lower state that is counted. Each of two sites of Zn had its own search through the charges. The numbers here are for the site Zn2, on which the defect costs least in r²SCAN, to within 0.1 eV, in mid-gap.", "The levels on the other site are only for information, and are from r²SCAN's energies in the first supercell, counted from HSE06's valence-band top. On Zn1 it costs as much in mid-gap, and has (+1/0) at 0.31 eV; (0/−1) at 1.92 eV.", "An electron that might trap itself beside it wasn't sought.", "Only the nearest neighbours are listed, so longer bonds may be left out.", "An element's sites are numbered in the order in which the structure lists them.", "Every value leaves out spin–orbit coupling, which in r²SCAN narrows the host's gap by 0.12 eV (6%).", "The host was relaxed with its symmetry kept. On a coarser k-mesh that both codes took, VASP's gap with the supercell's PAW files differs from our DFT code's in HSE06 by −0.019 eV (−0.7%), and in DD-RSH-CAM by −0.023 eV (−0.7%).", "DD-RSH-CAM's share of exact exchange comes from the electronic permittivity in r²SCAN, and wasn't made self-consistent. Fitted to the screening in the random-phase approximation on r²SCAN's bands, its inverse range is 1.22 Å⁻¹.", "The search can still miss a lower structure. In 91 settled defects of a random sample, twelve further random starting structures at each charge that they held lowered the least energy at some Fermi level by over 0.1 eV in 11, in r²SCAN's first supercell. The median of those falls was 0.4 eV (17% of the gap), and the largest 1.9 eV. Counting unstable charges too, 27 of 424 states fell by over 0.1 eV. This record's values include no such further random structures.", "To scale any error here, 0.1 eV is 4% of this crystal's gap in HSE06. The tests and other runs of ours that the methods' notes cite mostly used earlier builds of the programs."], "on r²SCAN": ["Aligned by the mean electrostatic potential, HSE06's valence-band top lies 0.34 eV below r²SCAN's, and its conduction-band bottom 0.20 eV above r²SCAN's, whose gap is 1.95 eV with the supercell's settings. Unless it is said below, a deep level stays put while those edges move, so its depth changes by that edge's shift.", "With r²SCAN, VASP also relaxed the states that are stable or nearly so in a larger supercell, of 128 atoms whose images lie 16.1 Å apart, and corrected them likewise. That changed their energies by +0.02 eV at +1, +0.07 eV at 0 and +0.03 eV at −1. The results include those changes, while the structures and the relaxation that follows a capture are the first cell's. Any other charge takes the change of the nearest one that was repeated. Counting from the valence-band top, the first cell alone gave (+1/0) at 0.28 eV; (0/−1) at 1.94 eV.", "At a charge of 0, with two unpaired electrons and 81% of the atoms' spin on one Ni, it has 4 Se at 2.42 Å, where Zn had 4 Se at 2.46 Å. At a charge of −1, with one unpaired electron and 92% of the atoms' spin on one Ni, it has 4 Se at 2.40 Å, where Zn had 4 Se at 2.46 Å. At a charge of +1, with three unpaired electrons and 60% of the atoms' spin on one Ni, it has 4 Se at 2.38 Å, where Zn had 4 Se at 2.46 Å.", "These energies put the crystal 8 meV per atom above its competing phases of other formulas, which is within the functional's error, so it is taken as level with them, which narrows the chemical potentials' range or fixes them.", "At a charge of −1 the defect can capture a hole from the valence-band top, which frees 1.90 eV. The atoms then move, by 2.2 amu^½ Å in mass-weighted distance, and give 0.19 eV to phonons, so the emission peaks at 1.72 eV. Of that relaxation, 0.09 eV is the correction for the cell's size, mostly for the ions' polarisation beyond it. The motion and its forces are only those within the cell. By the forces that set off that motion, the phonons' mean energy is 24 meV, and so the Huang–Rhys factor is 7.9. That makes the band 0.16 eV wide at half its height in the cold, and 0.24 eV at 300 K. The two states' parabolas cross 3.9 eV up, which is the classical barrier to capture without light. Any error in HSE06's gap passes into these energies. Stiff modes rule the phonons' mean energy, so the Huang–Rhys factor is a lower bound. This isn't the light of a transition within Ni's own d or f shells, which wasn't calculated. In our tests of an earlier version of this method in GaN, emission peaks were 0.15 to 0.9 eV too low, or 4 to 26% of its gap.", "Where Ni has a partly filled d or f shell, its levels are less sure, since r²SCAN misplaces such a shell. At a charge of +2 a state with two unpaired electrons lay lowest in PBEsol, but had some of its charge in a band. So the one that was kept, with no unpaired electrons, may be an excited state, and that charge more stable than it seems.", "No formation energy is given at a charge of +4, where the spin that lay lowest in PBEsol had some of its charge in a band, so that the one that was kept may be an excited state.", "With the Fermi level less than 0.07 eV below the conduction-band bottom its energy is below zero, so it would form until it had pushed the Fermi level back.", "At a charge of +2, where it isn't stable, the last carriers may be the band's own, which only so small a cell holds near the defect. The level (+1/0) lies inside r²SCAN's own valence band, and would leave the gap if it moved with that edge to HSE06's. HSE06 often makes so wide a gap too narrow, by a few tenths of an eV or, in the widest, by over 2 eV, so levels may lie further from one edge or both than is given, and one just inside the true gap may be missed. The edges' error also passes into the formation energies of charged states, and of those with a shallow or localised carrier.", "The chemical potentials rest on energies at 0 K in r²SCAN, by our DFT code, of the elements, the host and any competing phases, each relaxed within its symmetry and searched for lower magnetic states in small cells. Those phases were picked from lists of known and predicted crystals by earlier calculations and learned potentials' estimates, so one may have been missed. Unmeasured cells that seem to be only the host with a little of the guest weren't counted.", "The formation energy depends only on the difference between the two chemical potentials, and other pairs may give the same."], "on HSE06": ["Our DFT code then relaxed the perfect cell and eight of the defect's structures in HSE06, on the same lattice. The perfect cell's atoms hardly moved. The valence-band top and the gap of 2.50 eV are HSE06's by our DFT code for the crystal's own cell, whose atoms were relaxed likewise, but on a k-mesh and with its symmetry kept. That hardly changed the gap.", "At each structure's end our DFT code searched for a lower electronic state, with the net spin free. The atoms were held in that search, so it can miss a state that is lower only once they have moved. At a charge of +2 it found a state 0.64 eV lower, with a net moment of 2.0 μB, which isn't counted, since a carrier is in a band or a wide orbital there, which gains too much by exchange with itself in so small a cell. At a charge of −2 it found a state 0.08 eV lower, with a net moment of 2.0 μB, which isn't counted, since a carrier is in a band or a wide orbital there, which gains too much by exchange with itself in so small a cell.", "With r²SCAN, VASP also relaxed the states that are stable or nearly so in a larger supercell, of 128 atoms whose images lie 16.1 Å apart, and corrected them likewise. That changed their energies by +0.02 eV at +1, +0.07 eV at 0 and +0.03 eV at −1. HSE06 wasn't run in that cell, and its energies at those charges are given the same changes. Any other charge takes the change of the nearest one that was repeated.", "As the Fermi level rises through the gap, the defect's charge goes from 0 to −1. (0/−1) lies 1.89 eV above the valence-band top and 0.61 eV below the conduction-band bottom. No positive state was found to be stable in the gap (though the crossing (+1/0) lies only 0.08 eV inside the valence band).", "Counting from the valence-band top, the study from r²SCAN's energies, in the same gap, has (+1/0) at 0.33 eV; (0/−1) at 1.90 eV.", "At a charge of 0, with two unpaired electrons and 82% of the atoms' spin on one Ni, it has 4 Se at 2.42 to 2.45 Å, where Zn had 4 Se at 2.46 Å. At a charge of −1, with one unpaired electron and 93% of the atoms' spin on one Ni, it has 4 Se at 2.43 Å, where Zn had 4 Se at 2.46 Å.", "In HSE06 some of the charge is in a band at a charge of +4, so that state is left out.", "The defect's own relaxation in HSE06 gained 0.04 eV at +2, 0.05 eV at +1, 0.01 eV at 0, 0.02 eV at −1 and 0.01 eV at −2.", "At a charge of −1 the defect can capture a hole from the valence-band top, which frees 1.89 eV. The atoms then move, by 2.0 amu^½ Å in mass-weighted distance, and give 0.21 eV to phonons, so the emission peaks at 1.68 eV. Of that relaxation, 0.09 eV is the correction for the cell's size, mostly for the ions' polarisation beyond it. The motion and its forces are only those within the cell. By the forces that set off that motion, the phonons' mean energy is 26 meV, and so the Huang–Rhys factor is 8.0. That makes the band 0.18 eV wide at half its height in the cold, and 0.26 eV at 300 K. The two states' parabolas cross 3.3 eV up, which is the classical barrier to capture without light. Any error in HSE06's gap passes into these energies. Stiff modes rule the phonons' mean energy, so the Huang–Rhys factor is a lower bound. This isn't the light of a transition within Ni's own d or f shells, which wasn't calculated. This hybrid's light, as it's calculated here, wasn't checked against measurement.", "Where Ni has a partly filled d or f shell, its levels are less sure, since its starting structures and spins come from semilocal functionals, and a hybrid too can misplace such a shell.", "HSE06 often makes so wide a gap too narrow, by a few tenths of an eV or, in the widest, by over 2 eV, so levels may lie further from one edge or both than is given, and one just inside the true gap may be missed."], "on DD-RSH-CAM": ["Our DFT code then relaxed the perfect cell and eight of the defect's structures in DD-RSH-CAM, on the same lattice. The perfect cell's atoms moved by up to 0.01 Å, which gained 0.02 eV, and the defect's structures were given the same moves beforehand. The valence-band top and the gap of 3.20 eV are DD-RSH-CAM's by our DFT code for the crystal's own cell, whose atoms were relaxed likewise, but on a k-mesh and with its symmetry kept. That hardly changed the gap. DD-RSH-CAM's share of exact exchange falls from 100% at short range to 16% at long range, which is the inverse of the crystal's electronic permittivity, and is half way between at 0.4 Å.", "At each structure's end our DFT code searched for a lower electronic state, with the net spin free. The atoms were held in that search, so it can miss a state that is lower only once they have moved. At a charge of −2 that search didn't finish.", "With r²SCAN, VASP also relaxed the states that are stable or nearly so in a larger supercell, of 128 atoms whose images lie 16.1 Å apart, and corrected them likewise. That changed their energies by +0.02 eV at +1, +0.07 eV at 0 and +0.03 eV at −1. DD-RSH-CAM wasn't run in that cell, and its energies at those charges are given the same changes. Any other charge takes the change of the nearest one that was repeated.", "The defect is neutral at every Fermi level, with no level found in the gap. No positive state was found to be stable in the gap. No negative state was found to be stable in the gap (though the crossing (0/−1) lies only 0.19 eV inside the conduction band).", "Counting from the valence-band top, the study from r²SCAN's energies, in HSE06's gap of 2.5 eV, has (+1/0) at 0.33 eV; (0/−1) at 1.90 eV. That puts (+1/0) 2.16 eV and (0/−1) 0.59 eV below HSE06's conduction-band bottom.", "At a charge of 0, with two unpaired electrons and 94% of the atoms' spin on one Ni, it has 4 Se at 2.47 Å, where Zn had 4 Se at 2.46 Å.", "In DD-RSH-CAM some of the charge is in a band at a charge of +4, +2 and +1, so those are left out.", "The defect's own relaxation in DD-RSH-CAM gained 0.04 eV at 0, 0.04 eV at −1 and 0.01 eV at −2.", "Where Ni has a partly filled d or f shell, its levels are less sure, since its starting structures and spins come from semilocal functionals, and a hybrid too can misplace such a shell.", "These further numbers aren't settled. A state at a charge of +1 isn't counted, since some of the charge is in a band. If it is counted, then by DD-RSH-CAM's own states, at +4, +2, +1, 0, −1 and −2, (+1/0) lies 0.08 eV above the valence-band top. The energy of so spread a hole depends on the cell. At its one k-point, the perfect crystal's highest filled level lies 0.13 eV below the valence-band top, and the hole gains up to 0.26 eV by exchange with itself."]}, "run_times": ["HSE06 single point, with a search for lower states, in our DFT code, 2 runs (64 atoms): 500 to 955 s each on 8 vCPUs (AMD EPYC, Intel Xeon).", "HSE06 relaxation, with a search for lower states, in our DFT code, 10 runs (64 atoms): 137 to 5,936 s each on 8 vCPUs (AMD EPYC, Intel Xeon).", "HSE06 band edges of the host in our DFT code, 2 runs (16 atoms): 35 to 50 s each on 16 vCPUs (AMD EPYC, Intel Xeon).", "HSE06 relaxation of the host's own cell in our DFT code (16 atoms): 105 s on 8 vCPUs (Intel Xeon).", "DD-RSH-CAM single point, with a search for lower states, in our DFT code (64 atoms): 1,095 s on 8 vCPUs (Intel Xeon).", "DD-RSH-CAM relaxation, with a search for lower states, in our DFT code, 9 runs (64 atoms): 589 to 13,544 s each on 8 vCPUs (AMD EPYC, Intel Xeon).", "DD-RSH-CAM band edges of the host in our DFT code, 2 runs (16 atoms): 53 to 81 s each on 16 vCPUs (AMD EPYC, Intel Xeon).", "DD-RSH-CAM relaxation of the host's own cell in our DFT code (16 atoms): 224 s on 8 vCPUs (Intel Xeon).", "HSE06 single point of a reference in our DFT code, 2 runs (1 to 2 atoms): 20 to 94 s each on 8 vCPUs (AMD EPYC).", "r²SCAN single point, with a search for lower states, in our DFT code, 4 runs (64 atoms): 103 to 959 s each on 8 vCPUs (AMD EPYC, Intel Xeon).", "r²SCAN single point of a reference in our DFT code, 2 runs (1 to 2 atoms): 4 s each on 8 vCPUs (AMD EPYC)."]}